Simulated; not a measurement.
{"property": "capture of carriers at a defect's level", "host": "wurtzite GaN", "formula": "GaN", "space_group": "P6_3mc", "defect": "Cr on a site of Ga", "symbol": "Cr_Ga", "level": "(0/-1)", "series": ["Capture at the levels of Cr_Ga in wurtzite GaN", "Capture at the (0/-1) level of Cr_Ga in wurtzite GaN, alone and with a neighbouring defect", "Capture at the (0/-1) level of defects on a site of Ga in wurtzite GaN", "Capture at the (0/-1) level of Cr on a cation's site, in several hosts"], "method": "Every value is calculated by DFT, and not measured, in our plane-wave PAW DFT code. Each is under its method's name: the screened hybrid HSE06; DD-r²SCAN, which is r²SCAN with a share of 1/ε∞ = 0.184 of unscreened exact exchange; the middle-range hybrid HISS; or plain r²SCAN, whose gap is too narrow. The cell has 156 sites, on r²SCAN's lattice, with one mean-value k-point and smooth cutoffs centred on 480 eV (HSE06 and HISS) and 510 eV (DD-r²SCAN and r²SCAN). Each charge's start came from a search of many sites, shapes and spins in r²SCAN and HSE06. HSE06 relaxed those starts. To find two states that a downhill path joins, one charge's structure is then given the other charge and relaxed. Each method relaxed both states at those spins, and followed each along the line through the minima, with closed shells kept unpolarised. Lower electronic states were searched for at both minima's structures, and not at the other points. The points take a looser SCF tolerance than the default, which moved a test's energy by under 0.2 meV. Where the carrier leaves its orbital on the defect, the difference of the two curves is extended as a straight line. Levels have Kumagai and Oba's correction (Phys. Rev. B 89, 195205), and count from that method's own band edges. The ions beyond the cell are added, as a second vibration that a point charge displaces, to the relaxation energies, Huang–Rhys factors, light, barriers and cross-sections. Cross-sections follow Alkauskas, Yan and Van de Walle (Phys. Rev. B 90, 075202), on each method's anharmonic curves. All take HSE06's electron–phonon coupling with the bands within 26 meV of the edge, uncorrected for the cell's charge, and a point charge's Sommerfeld factor at HSE06's harmonic mean mass. That analysis is by our own code. There is no spin–orbit coupling, dispersion term, vibrational entropy or narrowing of the gap by vibrations.", "lab_check": {"result": "This kind missed most of the marks that were set before it was compared with measurements. Only its levels passed. The figures are HSE06's, mostly for Si, Ge and GaN, and no gate oxide or silicon nitride was checked.", "levels": "Passed in HSE06 and DD-r²SCAN, and missed in the other two. 55 of 57 were found, and missed by 0.13 eV on average (10% of the gap), and by up to 0.67. DD-r²SCAN's missed by 0.13, HISS's by 0.18 and r²SCAN's by 0.28. Differences within a host missed by 0.14 eV, which is 90% of their mean size, though those over 0.2 eV had the right sign in 93% of pairs. The only three in oxides (Ga₂O₃ and ZnO) were all about 0.4 eV too shallow (34 to 71% of their depth). HSE06's gaps of GaN and AlN are 8% too narrow, and the other hybrids' 5 to 16% too wide. Oxides' gaps may be further off.", "relaxation_energies": "Missed. 20 were too large by 0.17 eV on average (53% of the measured mean), as an offset and not a factor, and the other hybrids' were larger still. In GaN about 0.07 eV of that comes from how the measured ones are defined. Changes within a host were good to 28%, and those over 0.1 eV had the right sign in 96% of pairs. Ten phonon energies were 37% too low, largely as they leave out the ions beyond the cell.", "light": "Missed. All 16 energies were too low, by 0.45 eV on average (17%; DD-r²SCAN's missed by 12% and HISS's by 11%) and by up to 1.3 in ZnO, though changes over 0.2 eV within a host all had the right sign. Ten widths in GaN were within 11% on average, but their order was unreliable.", "cross_sections": "Missed badly. 30 of 44 got a value. The 16 that release under three times their relaxation energy were off by a median factor of 10, and by up to 10⁵. The other 14 were off by a median factor of about 6,000, and by up to 10¹⁰ or more, nearly all too low, as were all 7 at attractive centres.", "barriers": "Missed. The cross-sections' own had a value for only 11, which missed by 0.02 eV on average, or as much as their size. Of the 16 classical barriers on the curves, 8 were under 0.1 eV, and the rest were 0.12 to 2.3 eV. So a high barrier or a small cross-section here doesn't show that the real capture is slow."}, "known_error": "A random sample, of 69 levels of 25 defects, was repeated in HSE06 in a cell about twice as large, at one k-point. In gaps over 2 eV the levels moved by 0.3% of the gap on average, the relaxation energies by 1.5% of their mean and the barriers by 5% of theirs. In narrower gaps those were 1.3%, 7% and 27%, the last mostly in a few cases. Cross-sections typically moved under twofold, but at worst by over 10⁵ (in Ge). By the later, fuller set of those repeats, about one in nine distances between the minima, and one in seven Huang–Rhys factors, moved by 10% or more. Searching 26 crossings in all coordinates changed their barriers by about 20% of their mean, and lowered 5 by over 0.1 eV. In a small cell, VASP's HSE06 repeated 172 sums of the two relaxation energies to 0.3% of their mean in the wider gaps, and to 0.5% in the narrower. In one more it ended in another electronic state, and was 55% higher. A barrier that rests on an extended curve is rough. Searching 47 defects again, with three times the random moves, found a state that was over 0.1 eV lower at 5 of their 154 stable charges (3%), all in oxides.", "definitions": "Q is the mass-weighted distance along the straight line from the higher charge's minimum (x = 0) to the lower's (x = 1). A charge's relaxation energy is its energy at the other's structure above its own minimum. Its phonon energy is from the cell's curvature along Q about that minimum, and its Huang–Rhys factor counts the phonons in its relaxation. A barrier on the curves is the least classical energy at which the two states meet, with the carrier at its band's edge. Tunnelling or a crossing off the line can make a real activation energy far lower, and a repulsive centre's field adds to it. Marcus's is (released − λ)²/4λ, for the mean relaxation energy λ, where the two are within twofold. A capture is inverted if it releases more than the final charge's relaxation energy. Light's energies are vertical ones, between the level and that band's edge. They're given where they lie in the gap and both charges keep the carrier on the defect, and don't show that it glows. A width is at half height, for a Gaussian. It takes one vibration along the line for all those in the cell, and so is narrower than they would give wherever soft and stiff ones both take part. A cross-section is for direct capture by many phonons alone, into one final structure, and is the coefficient over √(3kT/m), with the density-of-states mass. It leaves out capture through excited or hydrogen-like states, other vibrations, Auger capture and light, so a real one can be far larger. The carrier is taken to be in its band, though many oxides trap holes by themselves. A host's atom between the sites, with an empty site beside it, has sometimes just swung aside by about 1 Å, with its bonds whole. A small v is a vacancy.", "notes_with_values_in_HSE06_unless_they_name_another_method": ["Some of these results are doubtful; see the notes after them."], "band_gap_eV": {"HSE06": 3.21, "DD-r²SCAN": 3.69, "HISS": 4.06, "r²SCAN": 2.36}, "level_above_valence_band_eV": {"HSE06": 3.01, "DD-r²SCAN": 3.24, "HISS": 3.14, "r²SCAN": 2.72}, "distance_between_the_minima_u½Å": {"HSE06": 1.27, "DD-r²SCAN": 1.24, "HISS": 1.29, "r²SCAN": 1.22}, "longest_move_of_an_atom_Å": {"HSE06": 0.15, "DD-r²SCAN": 0.14, "HISS": 0.16, "r²SCAN": 0.14}, "part_of_each_relaxation_energy_from_ions_beyond_the_cell_eV": 0.14, "states": [{"charge": 0, "net_spin_μB": 3, "structure_in_HSE06": "One Cr lies on a 4-fold site of Ga, with 4 N at 1.95 to 1.98 Å.", "relaxation_energy_eV": {"HSE06": 0.72, "DD-r²SCAN": 0.74, "HISS": 0.82, "r²SCAN": 0.6}, "phonon_energy_meV": {"HSE06": 57, "DD-r²SCAN": 59, "HISS": 61, "r²SCAN": 52}, "Huang_Rhys_factor": {"HSE06": 12.0, "DD-r²SCAN": 12.0, "HISS": 13.0, "r²SCAN": 10.0}}, {"charge": -1, "net_spin_μB": 4, "structure_in_HSE06": "One Cr lies on a 4-fold site of Ga, with 4 N at 2.02 to 2.09 Å.", "relaxation_energy_eV": {"HSE06": 0.69, "DD-r²SCAN": 0.71, "HISS": 0.81, "r²SCAN": 0.49}, "phonon_energy_meV": {"HSE06": 52, "DD-r²SCAN": 54, "HISS": 56, "r²SCAN": 47}, "Huang_Rhys_factor": {"HSE06": 12.0, "DD-r²SCAN": 12.0, "HISS": 13.0, "r²SCAN": 9.0}}], "electron_capture": {"reaction": "Cr_Ga(0) + e⁻ → Cr_Ga(-1)", "centre": "neutral", "energy_released_eV": {"HSE06": 0.2, "DD-r²SCAN": 0.45, "HISS": 0.91, "r²SCAN": -0.35}, "barrier_on_the_curves_eV": {"HSE06": 0.09, "DD-r²SCAN": 0.03, "HISS": 0.0}, "Marcus's_barrier_eV": {"HSE06": 0.09, "DD-r²SCAN": 0.03, "HISS": 0.0, "r²SCAN": 0.37}, "emitted_light_eV": {"HISS": 0.11}, "absorbed_light_that_frees_the_carrier_eV": {"HSE06": 0.92, "DD-r²SCAN": 1.19, "HISS": 1.74, "r²SCAN": 0.25}, "doubts_on_the_cross_section": "The coupling is that of one of several orbitals of nearly the same energy, so the carrier's own may differ.", "direct_multiphonon_cross_section_at_300_K_cm²": {"HSE06": 1.4e-17, "DD-r²SCAN": 1.5e-16, "HISS": 3.8e-16, "r²SCAN": 2e-23}, "its_range_among_the_hybrids_in_decades": 1.4, "in_HSE06": {"coupling_eV_per_u½Å": 0.015, "coupling_taken_at": "Cr_Ga(-1)", "Sommerfeld_factor_at_300_K": 1.0, "coefficient_at_300_K_cm³_per_s": 3.7e-10, "cross_section_cm²": {"150 K": 1.1e-17, "450 K": 1.9e-17}, "its_activation_energy_near_300_K_eV": 0.02}}, "hole_capture": {"reaction": "Cr_Ga(-1) + h⁺ → Cr_Ga(0)", "centre": "attractive", "energy_released_eV": {"HSE06": 3.01, "DD-r²SCAN": 3.24, "HISS": 3.14, "r²SCAN": 2.72}, "barrier_rests_on_an_extended_curve_in": "HSE06, DD-r²SCAN, HISS and r²SCAN", "Marcus's_barrier_eV": {"HSE06": 1.89, "DD-r²SCAN": 2.17, "HISS": 1.67, "r²SCAN": 2.17}, "emitted_light_eV": {"HSE06": 2.29, "DD-r²SCAN": 2.5, "HISS": 2.32, "r²SCAN": 2.12}, "its_width_at_0_K_eV": {"HSE06": 0.49, "DD-r²SCAN": 0.5, "HISS": 0.53, "r²SCAN": 0.45}, "absorbed_light_that_frees_the_carrier_eV": {"HISS": 3.95}, "doubts_on_the_cross_section": "In HSE06 the capture releases over three times its relaxation energy, where one vibration gives far too little, and other routes usually take over. An attractive centre often captures much faster through its hydrogen-like states.", "direct_multiphonon_cross_section_at_300_K_cm²": {"HSE06": "under 1e-24", "DD-r²SCAN": "under 1e-24", "HISS": "under 1e-24", "r²SCAN": "under 1e-24"}, "in_HSE06": {"coupling_eV_per_u½Å": 0.014, "coupling_taken_at": "Cr_Ga(0)", "Sommerfeld_factor_at_300_K": 12.0}}, "agreement_between_methods": {"the_level_lies": {"in the gap's upper half": "HSE06, DD-r²SCAN and HISS", "outside the gap": "r²SCAN"}, "the_lower_barrier_on_the_curves_is": {"the electron's": "HSE06, DD-r²SCAN, HISS and r²SCAN"}, "the_electron's_capture_is": {"not inverted": "HSE06, DD-r²SCAN and r²SCAN", "inverted": "HISS"}, "the_hole's_capture_is": {"inverted": "HSE06, DD-r²SCAN, HISS and r²SCAN"}, "range_of_λ_among_the_hybrids_as_percent_of_its_mean": 15}, "atoms_in_HSE06": {"orbital_that_takes_the_carrier": "By Löwdin's projections at x = 0.5 and one k-point, which can make like atoms differ, it has 66% on Cr1 (mostly d) and 11% on N1 (mostly p), and 1% on the half of the atoms that is furthest from the defect.", "bonds_and_near_distances_that_change_most_Å_from_0_to_-1": ["N1–Cr1 1.950 → 2.085", "N3–Cr1 1.977 → 2.090", "N4–Cr1 1.984 → 2.089", "N1–Ga2 1.950 → 1.894", "Ga1–N3 1.950 → 1.894", "N2–Cr1 1.963 → 2.018"], "columns": "atom | place at x = 0, in Å from the defect's middle | move to x = 1, in Å | moments at x = 0 and 1, in μB | Bader charges likewise", "nearest_atoms": ["Cr1 | 0.00 0.00 0.00 | -0.03 -0.02 0.05 | 2.70 3.46 | 1.65 1.33", "N1 | -1.61 -0.93 -0.59 | -0.13 -0.07 -0.04 | 0.01 0.05 | -1.65 -1.73", "N2 | -0.01 -0.01 1.96 | -0.01 -0.01 0.10 | 0.01 0.04 | -1.65 -1.70", "N4 | -0.06 1.89 -0.59 | 0.04 0.07 -0.04 | 0.04 0.05 | -1.70 -1.73"]}, "curves_in_HSE06": {"columns": "x | Q in u½Å | the cell's energy in eV above its own minimum, of Cr_Ga(0) | of Cr_Ga(-1). Brackets mark a point that the curve leaves out, as one charge's electrons are changing their state there or before it, and a dash one that wasn't obtained.", "points": ["-1.92 | -2.43 | 2.595 | –", "-1.43 | -1.81 | 1.410 | –", "-0.96 | -1.21 | 0.613 | (1.623)", "-0.48 | -0.61 | 0.150 | 1.195", "0.00 | 0.00 | 0.000 | 0.546", "0.25 | 0.32 | 0.038 | 0.305", "0.50 | 0.63 | 0.150 | 0.135", "0.75 | 0.95 | 0.330 | 0.033", "1.00 | 1.27 | 0.574 | 0.000", "1.51 | 1.91 | (1.200) | 0.134", "2.09 | 2.64 | – | 0.587", "2.70 | 3.42 | – | 1.383", "3.38 | 4.27 | – | 2.579"]}, "host_crystal": {"primitive_cell_Å": ["3.1839 0.0000 0.0000", "-1.5920 2.7574 0.0000", "0.0000 0.0000 5.1846"], "supercell_matrix": [[3, -1, 1], [-2, -3, 2], [1, -2, -2]], "nearest_image_Å": 12.6, "means_over_directions_in_r²SCAN": {"optical_permittivity": 5.43, "static_permittivity": 9.95, "mean_longitudinal_optical_phonon_meV": 91}, "masses_of_one_band_and_valley_in_HSE06": {"electron": {"density_of_states": 0.2, "harmonic_mean": 0.2}, "hole": {"density_of_states": 1.4, "harmonic_mean": 0.51}}}, "notes_on_the_results": {"notes_with_values_in_HSE06_unless_they_name_another_method": ["In r²SCAN the level lies outside the gap, so one of the two charges would give up its carrier to a band."]}, "run_times": ["HSE06 relaxation and search for lower electronic states in our DFT code, 3 runs (156 atoms): 50 to 67 s each on one H100.", "HSE06 in our DFT code: both charges' relaxations, the points of both curves, and the searches for lower electronic states (156 atoms): 352 s on one H100.", "HSE06 relaxation of the perfect supercell, and band edges in the primitive cell, in our DFT code (156 atoms): 19 s on one H200.", "HSE06 electron–phonon couplings with the band edges in our DFT code (156 atoms): 196 s on one H100.", "DD-r²SCAN in our DFT code: both charges' relaxations, the points of both curves, and the searches for lower electronic states (156 atoms): 479 s on one H100.", "DD-r²SCAN relaxation of the perfect supercell, and band edges in the primitive cell, in our DFT code (156 atoms): 17 s on one H200.", "HISS in our DFT code: both charges' relaxations, the points of both curves, and the searches for lower electronic states (156 atoms): 399 s on one H100.", "HISS relaxation of the perfect supercell, and band edges in the primitive cell, in our DFT code (156 atoms): 28 s on one H200.", "r²SCAN in our DFT code: both charges' relaxations, the points of both curves, and the searches for lower electronic states (156 atoms): 1,895 s on 32 vCPUs (AMD EPYC).", "r²SCAN relaxation of the perfect supercell, and band edges in the primitive cell, in our DFT code (156 atoms): 12 s on one H200."]}